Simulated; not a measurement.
{"material": "ZnO with Li on 16.7% of the cation sites and Y on 16.7% of the cation sites, stress-free", "series": ["ZnO with 8 Li on cation sites and 8 X on cation sites, in a cell of 48 formula units, stress-free: the element X changes", "ZnO with n Li on cation sites and n Y on cation sites, in a cell of 48 formula units, stress-free: the number n changes"], "method": "Plane-wave PAW DFT in our DFT code, with static nuclei, in a neutral periodic cell of 48 formula units, Zn32Li8Y8O48. Structures were searched with the learned potential PET-MAD, which also proposed the steps, and relaxed on r²SCAN+rVV10's forces at the k-point (¼, ¼, ¼). Values in r²SCAN, PBEsol and LDA are each relaxed again in that functional, on its own lattice, and HSE06's are single points on the r²SCAN+rVV10 structures. Energies, gaps and charges are taken on four k-points that include Γ, after a search for lower electronic states, which also tries spin in the main method, and in the others if the gap is narrow. A gap is between the last filled and the first empty level there, a defect's included. The smooth cutoff is centred at 570 eV, or 510 eV in HSE06. The cell's size and c/a are free, and it keeps its hexagonal or cubic shape. The cations are in one fixed quasi-random arrangement. Coordinations are Hoppe's effective ones, with their weighted bond lengths. The layered structure is the wurtzite's own cell, relaxed with each column's mean buckling held at zero, so it needn't be a minimum. Rock salt and zinc blende have a quasi-random arrangement of their own. Two cells' levels are lined up by the mean electrostatic potential at their O atoms. There is no vibrational, surface or interface energy.", "known_errors": ["The checks against measurements give mean differences, for r²SCAN+rVV10 unless another method is named. Our marks were set beforehand. A value's is in brackets, and changes between compositions or stresses have to be within 50% of their size, with 80% going the right way.", "The lattice constant a, against AlScN and GaScN films: 0.8% off on 13 values (mark 1%); the changes are 31% off; 9 of 9 go the right way. This met our marks.", "The ratio c/a, against AlScN, AlBN, GaScN and ZnMgO films: 0.9% off on 20 values (mark 1.5%); the changes are 33% off; 12 of 12 go the right way. This met our marks.", "The HSE06 gap, against AlScN, AlBN, AlYN and ZnMgO films: 12% off on 13 values (mark 10%); the changes are 39% off; 7 of 8 go the right way. This missed our marks.", "The dopant's share past which rock salt is lower than wurtzite, against where it first appears in films: 33% off on 4 values (mark 25%). This missed our marks. It's 49% against 35 to 40% in AlScN, 37% against 58% in ZnMgO, and 19% against 30% in AlCrN.", "Other dopants weren't checked, nor the effects of vacancies or strain.", "VASP's r²SCAN+rVV10 differs by 1% on 7 energies (of 339 meV per formula unit on average).", "In undoped crystals, on 33 energies (of 350 meV per formula unit on average), the differences from the RPA are 3% for r²SCAN+rVV10, 5% for r²SCAN, 9% for PBEsol, 6% for LDA and 4% for HSE06.", "A doped cell's stress-free phases are searched twice, the second time harder. So a lower form may remain.", "Another quasi-random arrangement of the dopants changed 36 energies between phases by 5% on average, and 27 meV per formula unit at most."], "energy_over_the_wurtzite_phase_meV_per_formula_unit": {"layered hexagonal (held flat)": {"r²SCAN+rVV10": 59.3, "r²SCAN": 65.3, "PBEsol": 63.2, "LDA": 65.5, "HSE06": 71.6, "methods_agree_on_the_sign": "yes"}, "rock salt": {"r²SCAN+rVV10": -0.2, "r²SCAN": 42.3, "PBEsol": 46.9, "LDA": 31.2, "HSE06": 82.4, "methods_agree_on_the_sign": "too close to tell"}, "zinc blende": {"r²SCAN+rVV10": 40.1, "r²SCAN": 40.2, "PBEsol": 35.2, "LDA": 35.4, "HSE06": 47.3, "methods_agree_on_the_sign": "yes"}}, "lowest_of_these": {"r²SCAN+rVV10": "rock salt or wurtzite (within 2 meV)", "r²SCAN": "wurtzite", "PBEsol": "wurtzite", "LDA": "wurtzite", "HSE06": "wurtzite"}, "changes": {"from": "ZnO, stress-free", "the layered hexagonal (held flat) phase's energy over the wurtzite phase's, in meV per formula unit": {"r²SCAN+rVV10": -48.3, "r²SCAN": -53.5, "PBEsol": -58.5, "LDA": -58.9, "HSE06": -59.6, "methods_agree_on_the_sign": "yes"}, "the rock salt phase's energy over the wurtzite phase's, in meV per formula unit": {"r²SCAN+rVV10": -151.9, "r²SCAN": -163.6, "PBEsol": -177.3, "LDA": -185.5, "HSE06": -181.0, "methods_agree_on_the_sign": "yes"}, "the zinc blende phase's energy over the wurtzite phase's, in meV per formula unit": {"r²SCAN+rVV10": 22.7, "r²SCAN": 22.2, "PBEsol": 21.2, "LDA": 22.2, "HSE06": 24.4, "methods_agree_on_the_sign": "yes"}, "the wurtzite phase's gap, in eV": {"r²SCAN+rVV10": 0.71, "r²SCAN": 0.69, "PBEsol": 0.73, "LDA": 0.73, "HSE06": 0.57, "methods_agree_on_the_sign": "yes"}, "the wurtzite phase's last filled and first empty levels, in eV": {"HSE06": [-0.27, 0.3]}}, "phases": {"wurtzite": {"search": "PET-MAD relaxed 51 starts, of which 51 kept this phase, and r²SCAN+rVV10 refined 2.", "r²SCAN+rVV10": {"a_A": 3.331, "c_A": 5.066, "c_over_a": 1.521, "mean_u": 0.3968, "least_and_most_buckling_of_a_column_A": [0.32, 0.71], "volume_per_cation_site_A3": 24.34, "by_element": {"Zn": {"coordination": 3.9, "bond_A": 1.973, "bader_charge_e": 1.27}, "Li": {"coordination": 3.8, "bond_A": 1.979, "bader_charge_e": 0.89}, "Y": {"coordination": 4.4, "bond_A": 2.176, "bader_charge_e": 2.16}, "O": {"coordination": 3.9, "bond_A": 2.003, "bader_charge_e": -1.35}}}, "r²SCAN": {"a_A": 3.342, "c_A": 5.087}, "PBEsol": {"a_A": 3.333, "c_A": 5.08}, "LDA": {"a_A": 3.289, "c_A": 5.022}, "gap_eV": {"r²SCAN+rVV10": 1.92, "r²SCAN": 1.95, "PBEsol": 1.45, "LDA": 1.54, "HSE06": 3.14}}, "layered hexagonal (held flat)": {"r²SCAN+rVV10": {"a_A": 3.487, "c_A": 4.514, "c_over_a": 1.294, "mean_u": 0.5, "least_and_most_buckling_of_a_column_A": [0.0, 0.0], "volume_per_cation_site_A3": 23.77, "by_element": {"Zn": {"coordination": 4.1, "bond_A": 2.017, "bader_charge_e": 1.29}, "Li": {"coordination": 3.8, "bond_A": 2.029, "bader_charge_e": 0.9}, "Y": {"coordination": 4.8, "bond_A": 2.187, "bader_charge_e": 2.15}, "O": {"coordination": 4.2, "bond_A": 2.051, "bader_charge_e": -1.37}}}, "r²SCAN": {"a_A": 3.497, "c_A": 4.543}, "PBEsol": {"a_A": 3.49, "c_A": 4.535}, "LDA": {"a_A": 3.448, "c_A": 4.468}, "gap_eV": {"r²SCAN+rVV10": 1.75, "r²SCAN": 1.79, "PBEsol": 1.28, "LDA": 1.35, "HSE06": 2.91}, "last_filled_and_first_empty_levels'_shifts_from_the_wurtzite_phase_eV": {"HSE06": [0.25, 0.02]}}, "rock salt": {"search": "PET-MAD relaxed 51 starts, of which 51 kept this phase, and r²SCAN+rVV10 refined 2.", "r²SCAN+rVV10": {"a_A": 4.355, "volume_per_cation_site_A3": 20.64, "by_element": {"Zn": {"coordination": 5.7, "bond_A": 2.135, "bader_charge_e": 1.31}, "Y": {"coordination": 5.8, "bond_A": 2.233, "bader_charge_e": 2.16}, "Li": {"coordination": 4.8, "bond_A": 2.132, "bader_charge_e": 0.9}, "O": {"coordination": 5.6, "bond_A": 2.156, "bader_charge_e": -1.38}}}, "r²SCAN": {"a_A": 4.37}, "PBEsol": {"a_A": 4.36}, "LDA": {"a_A": 4.308}, "gap_eV": {"r²SCAN+rVV10": 2.45, "r²SCAN": 2.44, "PBEsol": 1.8, "LDA": 2.0, "HSE06": 3.57}, "last_filled_and_first_empty_levels'_shifts_from_the_wurtzite_phase_eV": {"HSE06": [0.0, 0.43]}}, "zinc blende": {"search": "PET-MAD relaxed 51 starts, of which 51 kept this phase, and r²SCAN+rVV10 refined 3.", "r²SCAN+rVV10": {"a_A": 4.598, "volume_per_cation_site_A3": 24.3, "by_element": {"Zn": {"coordination": 3.9, "bond_A": 1.968, "bader_charge_e": 1.26}, "Y": {"coordination": 4.0, "bond_A": 2.153, "bader_charge_e": 2.14}, "Li": {"coordination": 3.8, "bond_A": 1.959, "bader_charge_e": 0.89}, "O": {"coordination": 3.9, "bond_A": 1.997, "bader_charge_e": -1.34}}}, "r²SCAN": {"a_A": 4.621}, "PBEsol": {"a_A": 4.617}, "LDA": {"a_A": 4.546}, "gap_eV": {"r²SCAN+rVV10": 1.99, "r²SCAN": 2.01, "PBEsol": 1.49, "LDA": 1.59, "HSE06": 3.21}, "last_filled_and_first_empty_levels'_shifts_from_the_wurtzite_phase_eV": {"HSE06": [-0.11, -0.04]}}}, "r²SCAN+rVV10_structure_of_the_wurtzite_phase": {"cell_A": [[9.994, 0.0, 0.0], [0.0, 11.54, 0.0], [0.0, 0.0, 10.132]], "fractional_positions": {"Zn": "0.9715 0.0044 0.0021; 0.1633 0.2271 0.0021; 0.0013 0.1598 0.2509; 0.9958 0.9964 0.5057; 0.1524 0.2446 0.4954; 0.9890 0.1716 0.7484; 0.1864 0.3953 0.7492; 0.0036 0.6723 0.2639; 0.1594 0.9302 0.2491; 0.9984 0.4961 0.5253; 0.9914 0.6671 0.7337; 0.1845 0.0158 0.7933; 0.3248 0.1720 0.2575; 0.5083 0.3934 0.2493; 0.5067 0.2438 0.5236; 0.3382 0.4848 0.0173; 0.4977 0.7625 0.9857; 0.4887 0.9321 0.2563; 0.5325 0.7471 0.5069; 0.4948 0.9224 0.7547; 0.8176 0.2306 0.9997; 0.6544 0.1522 0.2477; 0.6571 0.9886 0.4951; 0.8227 0.2346 0.5055; 0.6676 0.1474 0.7472; 0.8145 0.4068 0.7459; 0.6555 0.4956 0.9837; 0.8300 0.9210 0.2487; 0.6695 0.5011 0.5188; 0.8423 0.7507 0.4994; 0.6627 0.6739 0.7648; 0.8343 0.9165 0.7581", "Li": "0.1652 0.4051 0.2465; 0.3271 0.0004 0.0151; 0.3341 0.0294 0.4830; 0.3317 0.1686 0.7120; 0.5004 0.4189 0.7507; 0.3481 0.6346 0.7707; 0.6600 0.9836 0.0030; 0.8348 0.7612 0.9946", "Y": "0.0012 0.4906 0.9664; 0.1581 0.7676 0.9542; 0.2656 0.8170 0.5744; 0.4809 0.2305 0.9538; 0.3211 0.6721 0.2290; 0.3307 0.4851 0.4848; 0.8500 0.4054 0.2613; 0.6740 0.6718 0.2158", "O": "0.9910 0.0019 0.1966; 0.1578 0.2462 0.1936; 0.9877 0.1625 0.4451; 0.1389 0.4089 0.4387; 0.0008 0.0046 0.7010; 0.1548 0.2414 0.6879; 0.9886 0.1711 0.9440; 0.1881 0.3970 0.9471; 0.0097 0.5097 0.1829; 0.1464 0.7655 0.1822; 0.9951 0.6533 0.4557; 0.1615 0.9285 0.4423; 0.9972 0.4877 0.7254; 0.1752 0.7274 0.7374; 0.9785 0.6691 0.9338; 0.1516 0.9473 0.9605; 0.3265 0.0091 0.2052; 0.4950 0.2381 0.1803; 0.3344 0.1920 0.4505; 0.5252 0.4043 0.4459; 0.3272 0.9833 0.6722; 0.5047 0.2441 0.7186; 0.2987 0.1421 0.9073; 0.4946 0.4171 0.9443; 0.3407 0.4837 0.2240; 0.4961 0.7695 0.1911; 0.3504 0.6720 0.4456; 0.4867 0.9053 0.4525; 0.3337 0.4867 0.6921; 0.4910 0.7471 0.6982; 0.3349 0.6545 0.9913; 0.4791 0.9187 0.9432; 0.6607 0.9913 0.2020; 0.8254 0.2319 0.1970; 0.6586 0.1578 0.4460; 0.8314 0.4090 0.4722; 0.6651 0.9881 0.6887; 0.8215 0.2451 0.6977; 0.6679 0.1445 0.9420; 0.8140 0.3997 0.9520; 0.6673 0.4837 0.1911; 0.8528 0.7586 0.1939; 0.6779 0.6576 0.4360; 0.8300 0.9134 0.4473; 0.6656 0.5089 0.7104; 0.8262 0.7491 0.6938; 0.6608 0.6654 0.9708; 0.8250 0.9142 0.9458"}}, "run_times": ["one phase's search with PET-MAD, and its r²SCAN+rVV10 relaxations in our DFT code, 6 runs (96 atoms): 103 to 292 s each on 8 vCPUs (AMD EPYC, AMD EPYC 9755, Intel Xeon).", "one route's r²SCAN+rVV10 relaxations and elastic bands in our DFT code, with starts and steps from PET-MAD (96 atoms): 504 s on 8 vCPUs (AMD EPYC 9755).", "r²SCAN+rVV10 single points in our DFT code, with a search for lower electronic states and Bader charges (96 atoms): 659 s on 8 vCPUs (AMD EPYC 9755).", "the phases, bands and saddle relaxed again in r²SCAN, in our DFT code, with steps from PET-MAD (96 atoms): 212 s on 8 vCPUs (AMD EPYC 9755).", "r²SCAN single points in our DFT code, with a search for lower electronic states (96 atoms): 332 s on 8 vCPUs (AMD EPYC 9755).", "the phases, bands and saddle relaxed again in PBEsol, in our DFT code, with steps from PET-MAD (96 atoms): 151 s on 8 vCPUs (AMD EPYC 9755).", "PBEsol single points in our DFT code, with a search for lower electronic states (96 atoms): 71 s on 8 vCPUs (AMD EPYC 9755).", "the phases, bands and saddle relaxed again in LDA, in our DFT code, with steps from PET-MAD (96 atoms): 141 s on 8 vCPUs (AMD EPYC 9755).", "LDA single points in our DFT code, with a search for lower electronic states (96 atoms): 61 s on 8 vCPUs (AMD EPYC 9755).", "HSE06 single points in our DFT code, with a search for lower electronic states (96 atoms): 30 s on one H100."]}